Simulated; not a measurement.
{"formula": "Ba3LaZn4", "space_group": "P4/mmm", "property": "relaxed structure and formation energy", "method": {"name": "r²SCAN", "program": "dft", "known_error": "On alloys and other crystals with few anions or none in our tests, it missed measured formation enthalpies by 0.05 eV per atom and volumes by 1.5% on average. Its competing phases and elements may have used any of our builds. Put on one zero, their energies agreed within 0.13 meV per atom in nine of ten, but about one magnetic run in fifty ended in another state."}, "notes": ["A learned potential took the relaxation's first steps, and DFT finished it. No distortion of lower symmetry was looked for, except any that an order of spins or orbitals brings, so the crystal may be unstable against one.", "The hull is built from a list of measured and predicted phases of these elements, in the same method. Most of those were relaxed by a learned potential and then loosely by DFT, which in a few left the potential's cell as it was.", "The states at the Fermi level are averaged over about 0.1 eV.", "A label such as Ba1 counts that element's sites, in the structure's order.", "The formation energy is relative to bcc Ba, double hcp La and hcp Zn.", "Our list of phases has no other structure of this formula, so none was compared."], "caution": "Some of these results are doubtful; see the notes after them.", "structure": {"cell": {"a": 3.986, "c": 15.989}, "sites": [["Ba", "1a", 0, 0, 0], ["Ba", "2g", 0, 0, 0.2598], ["La", "1b", 0, 0, 0.5], ["Zn", "2h", 0.5, 0.5, 0.1268], ["Zn", "2h", 0.5, 0.5, 0.4015]], "relaxed_in": "r²SCAN", "before_relaxation": {"source": "a calculated one from the Alexandria database", "space_group": "P4/mmm", "cell": {"a": 3.998, "c": 16.18}, "sites": [["Ba", "1a", 0, 0, 0], ["Ba", "2g", 0, 0, 0.2603], ["La", "1b", 0, 0, 0.5], ["Zn", "2h", 0.5, 0.5, 0.1293], ["Zn", "2h", 0.5, 0.5, 0.4003]]}}, "values": {"formation_energy_eV_per_atom": -0.199, "energy_above_hull_meV_per_atom": 55, "cohesive_energy_eV_per_atom": 2.19, "band_gap_eV": 0.0, "states_at_fermi_level_per_eV_per_atom": 0.63, "unenhanced_sommerfeld_coefficient_mJ_per_K2_per_mol_of_atoms": 1.48, "density_g_per_cm3": 5.31, "volume_Å3_per_atom": 31.75, "magnetic_order": "ferromagnetic", "kind_of_order_is_decided_in_this_method": false, "net_moment_μB_per_formula_unit": 0.26, "dimensions_of_bonding": 3, "is_polar": false, "nearest_neighbours_Å": {"Zn–Zn": 3.15, "La–Zn": 3.23, "Ba–Zn": 3.47}, "neighbours": {"Ba1": "8 Zn at 3.47 Å and 4 Ba at 3.99 Å", "Ba2": "8 Zn (4 at 3.53 and 4 at 3.62 Å), 1 La at 3.84 Å and 4 Ba at 3.99 Å", "La": "8 Zn at 3.23 Å, 2 Ba at 3.84 Å and 4 La at 3.99 Å", "Zn1": "8 Ba (4 at 3.47 and 4 at 3.53 Å)", "Zn2": "1 Zn at 3.15 Å, 4 La at 3.23 Å and 4 Ba at 3.62 Å"}, "lowest_mixture_of_other_formulas": [{"formula": "Ba2Zn", "space_group": "I4/mmm", "share_of_atoms": 0.5, "formation_energy_eV_per_atom": -0.149, "structure_is_from": "the Materials Project"}, {"formula": "LaZn2", "space_group": "Imma", "share_of_atoms": 0.25, "formation_energy_eV_per_atom": -0.4, "structure_is_from": "the Materials Project"}, {"formula": "BaLaZn4", "space_group": "P6/mmm", "share_of_atoms": 0.25, "formation_energy_eV_per_atom": -0.317, "structure_is_by_analogy": true}], "energy_above_that_mixture_meV_per_atom": 55}, "notes_on_the_results": {"notes": ["The magnetic order is undecided, since a rougher run with opposed spins, which are slight within the atomic spheres, ended near or below parallel spins and wasn't followed up. DFT often gives a metal weak moments that the real one lacks, so this one's may not be real."]}, "run_times": {"relaxation_and_ground_state": ["The learned potential PET-MAD, first guess at the structure, which DFT may not use (8 atoms): 12 s on 4 vCPUs (AMD EPYC).", "r²SCAN single point, 9 runs (8 atoms): from 9 s (243 k-points, light settings) to 40 s (324 k-points, spin-polarised) on 4 vCPUs (AMD EPYC), summing to 3.4 min.", "r²SCAN single point, 3 runs (16 atoms, spin-polarised, light settings): from 9 s (100 k-points) to 14 s (98 k-points) on 16 vCPUs (AMD EPYC), summing to 36 s.", "r²SCAN relaxation (8 atoms, 196 k-points, spin-polarised, 4 steps): 13 s on 16 vCPUs (Intel Xeon).", "r²SCAN single point with band energies (8 atoms, 324 k-points, bands at 111 k-points, spin-polarised): 18 s on 16 vCPUs (AMD EPYC).", "Together these used 32 vCPU-minutes."]}}